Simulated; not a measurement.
{"step": "CH2C(C)C(CH2)CH2* → CH2CCH2* + CH2CC*", "face": "RuAl(100)", "about": "Part of a network of reactions for the thermal atomic layer deposition of RuAl on itself. The slab was cut from the crystal at rev-vdW-DF2's lattice (a = 2.993 Å), and is 8.8 Å thick, with its lowest 57% of atoms held and Al outermost. In rev-vdW-DF2 it had the lowest surface energy of 8 endings of 5 low-index faces that aren't polar, each in its smallest cell, at chemical potentials midway between those of the film's equilibria with its two neighbouring solids. In rev-vdW-DF2's tests of this slab with Cl, CO and an adatom, a finer k-mesh than the energies' moved an energy of adsorption by up to 0.02 eV (0.9%), a wider cell (where the site was the same) by 0.02 eV (0.9%), and more held layers by 0.02 eV (1.2%), where the percentages are of those energies' mean size.", "method": "Plane-wave PAW DFT in our DFT code. rev-vdW-DF2 made the structures and vibrations, from starts that learned potentials proposed, and r²SCAN+rVV10, optB88-vdW and RPBE are single points on those structures. optB88-vdW is close kin to rev-vdW-DF2, so their agreement shows little, and RPBE has no dispersion, so it binds large fragments too weakly. A star marks what is adsorbed. Each fragment is alone in its cell on a clean face, where a film that grows is crowded and rough. Energies are electronic, with no zero-point energy unless they say so. The slab is Al48Ru36, with its lowest 48 atoms held, in a cell of 1.07 nm² by 25 Å, with a dipole correction. Its k-mesh is 2×2 shifted for structures and 3×3 for energies, which are extrapolated from a Gaussian smearing of 0.2 eV. Each energy had a search for lower electronic states. rev-vdW-DF2's also tested for a magnet, and the other methods have spin only where it found one. Wavenumbers are with the slab held still, so by the reduced mass the stretch of a bond to one of its atoms is too low, by up to about half where that atom is much the lighter. Reactants and products are each at their lowest found, and apart, from runs that aren't among those timed here. Atoms count as bonded within 1.22 times the sum of their covalent radii plus 0.1 Å, and hollows of different stacking aren't told apart.", "search": "The learned potential PET-MAD began 18 scans and 40 guesses with the bonds half made, and refined the lowest, which it also tried at 24 other places. Another learned potential climbed from 32 copies of the lowest tops. DFT tried 2 of the lowest paths, and a lower one may exist. Moves between sites and conformers are taken to be faster than the step. One calculator jumped between all these structures, which is the likely cause of any warning on its trajectory's energy.", "known_errors": ["Against 15 barriers of small molecules on Ru, Rh, Ir and NiAl, derived from measurements (three are those of functionals that match molecular beams, one of them RPBE), the mean absolute error was 0.41 eV (46% of the mean size) in rev-vdW-DF2, 0.50 (55%) in r²SCAN+rVV10, 0.35 (39%) in optB88-vdW and 0.16 (18%) in RPBE. On average rev-vdW-DF2 put the 7 from the gas 0.56 eV (77%) too low, the 5 splittings on the surface 0.29 eV (31%) too low and the 3 recombinations 0.28 eV (22%) too high. In rev-vdW-DF2, 29 differences between them of over 0.2 eV (0.87 on average) were 58% off, and 86% had the right sign. So rev-vdW-DF2 missed our pass mark (0.2 eV and 25%, with differences under 50% off and 85% right in sign). RPBE met it. Trends between faces are barely tested. No measured case had a halogen, a precursor or a large ligand, or was on Mo or a silicide.", "A random 162 steps were searched again on PET-MAD alone, about three times as hard and from another seed. In rev-vdW-DF2 its top was over 0.1 eV lower (about 14% of a typical barrier) in 24, and that much higher in 11. Only 10 of the lower ones were converged saddles that lead to the products, and those were at most 0.5 eV lower.", "As a test of the program alone, VASP made r²SCAN+rVV10 single points on the same structures for 1099 steps of smaller fragments without spin. Its barriers differed from our DFT code's by a mean 0.004 eV (0.6% of their mean size), and by at most 0.03."], "outcome": "The top is a saddle that was converged on DFT's forces, with a negative curvature along its mode. DFT relaxations from its two sides gave the structures before and after it. Those could stop at 0.05 eV/Å, so either may be a shelf and no true minimum.", "top_above_the_reactants_eV": {"rev-vdW-DF2": 1.39, "r²SCAN+rVV10": 1.6, "optB88-vdW": 1.28, "RPBE": 1.2, "range": "0.40 eV, 29% of their mean size (0.32 eV without RPBE)"}, "reaction_energy_eV": {"rev-vdW-DF2": 0.44, "r²SCAN+rVV10": 0.76, "optB88-vdW": 0.3, "RPBE": 0.12, "range": "0.64 eV, 158% of their mean size (0.46 eV without RPBE)", "signs": "agree"}, "rates": {"about": "By transition-state theory, at kT/h over the highest in free energy of the top and the two sides, with no tunnelling, diffusion or count of equivalent paths. Where two fragments meet, a constant is per site, and is to be multiplied by both coverages. The adsorbate's atoms vibrate harmonically on a rigid slab, with imaginary modes and those under 50 cm⁻¹ raised to that, which understates the entropy of what is loosely bound.", "°C": [200, 300, 400], "forward": {"rev-vdW-DF2_zero_point_change_to_the_top_eV": -0.12, "rev-vdW-DF2_prefactor_over_the_top_at_300_°C_per_s": "2.0e+13", "log10_rate_constant_per_s": {"rev-vdW-DF2": [-0.3, 2.1, 3.9], "r²SCAN+rVV10": [-2.6, 0.3, 2.3], "optB88-vdW": [0.8, 3.0, 4.6], "RPBE": [1.6, 3.8, 5.3], "range": [4.2, 3.5, 3.0], "range_without_RPBE": [3.4, 2.7, 2.3]}}, "backward": {"rev-vdW-DF2_zero_point_change_to_the_top_eV": -0.01, "rev-vdW-DF2_prefactor_over_the_top_at_300_°C_per_s": "1.6e+13", "log10_rate_constant_per_s": {"rev-vdW-DF2": [3.2, 5.0, 6.2], "r²SCAN+rVV10": [4.3, 5.9, 7.0], "optB88-vdW": [2.8, 4.7, 6.0], "RPBE": [1.8, 3.8, 5.3], "range": [2.5, 2.1, 1.7], "range_without_RPBE": [1.5, 1.2, 1.0]}}}, "in_rev-vdW-DF2": {"apart": {"CH2C(C)C(CH2)CH2*": "C to 2 Al and 2 Ru; C to 1 Al (×4)", "CH2CCH2*": "C to 1 Al (×3)", "CH2CC*": "C to 2 Al and 1 Ru; C to 2 Al; C to 1 Al"}, "along_the_path": {"before": {"eV_against_the_top_on_the_structures_mesh": -0.95, "parting_C2–C6_Å": 1.52, "bonded": "C to 2 Al and 1 Ru; C to 1 Al (×5)"}, "top": {"eV_against_the_top_on_the_structures_mesh": 0.0, "parting_C2–C6_Å": 2.17, "bonded": "C to 2 Al and 1 Ru; C to 2 Al; C to 1 Al (×3)"}, "after": {"eV_against_the_top_on_the_structures_mesh": -0.79, "parting_C2–C6_Å": 3.61, "bonded": "C to 2 Al and 1 Ru; C to 1 Al (×5)"}}, "at_the_top": {"bonds_to_the_slab_Å": {"C1–Al(s)": [1.98, 2.1], "C1–Ru(s)": [2.47], "C2–Al(s)": [2.41, 2.5], "C3–Al(s)": [2.14], "C6–Al(s)": [2.11], "C7–Al(s)": [2.09]}, "own_bonds_Å": {"C1–C2": 1.34, "C2–C3": 1.41, "C6–C7": 1.5, "C6–C10": 1.35}, "bader_charge_e": -2.98, "bader_charges_e": {"C1": -1.19, "C2": -0.29, "C3": -0.42, "C6": -0.49, "C7": -0.57, "C10": -0.09}, "work_function_eV": {"clean": 3.36, "with_it": 3.75}, "d_band_centre_of_the_bonded_atoms_when_clean_eV": -1.24, "largest_move_of_a_slab_atom_Å": 0.3, "wavenumbers_cm-1": "272i 108 127 162 212 263 288 303 314 360 393 458 489 541 576 637 668 792 863 880 990 1006 1016 1056 1117 1345 1376 1387 1525 1542 2880 2930 2984 3006 3076 3098", "structure_Å": "C1 0.00 0.00 1.14; C2 0.82 0.83 1.80; C3 2.16 0.82 2.24; H4 2.51 -0.14 2.62; H5 2.55 1.69 2.77; C6 0.30 2.91 2.12; C7 1.30 4.03 2.18; H8 1.04 4.74 2.99; H9 2.31 3.64 2.40; C10 -0.81 2.84 2.89; H11 -1.52 2.02 2.81; H12 -1.04 3.62 3.64; Ru(s) 0.40 0.38 -1.27; Al(s) -1.69 -0.06 0.10; Al(s) 0.76 -1.68 0.12; Al(s) 0.00 2.47 0.09; Al(s) 2.57 0.84 0.13; Al(s) 1.59 4.83 0.27"}}, "run_times": ["a search for a fragment's poses with the learned potential PET-MAD (96 atoms): 687 s on 16 vCPUs (AMD EPYC).", "a search for a step's saddles with the learned potential PET-MAD (96 atoms): 1,884 s on 16 vCPUs (AMD EPYC).", "rev-vdW-DF2 search for a saddle and its ends in our DFT code, with the learned potential PET-MAD choosing the steps (96 atoms): 585 s on 16 vCPUs (AMD EPYC).", "rev-vdW-DF2 relaxation of a slab in our DFT code (84 atoms): 28 s on 16 vCPUs (AMD EPYC).", "rev-vdW-DF2 single point on a slab in our DFT code, with a search for lower electronic states, 3 runs (84 to 96 atoms): 19 to 277 s each on 16 vCPUs (AMD EPYC).", "r²SCAN+rVV10 single point on a slab in our DFT code, with a search for lower electronic states, 2 runs (84 to 96 atoms): 89 to 177 s each on 16 vCPUs (AMD EPYC).", "optB88-vdW single point on a slab in our DFT code, with a search for lower electronic states, 2 runs (84 to 96 atoms): 42 to 53 s each on 16 vCPUs (AMD EPYC).", "RPBE single point on a slab in our DFT code, with a search for lower electronic states, 2 runs (84 to 96 atoms): 21 to 48 s each on 16 vCPUs (AMD EPYC).", "searches for saddles and their ends with a learned potential, and not DFT (96 atoms): 7 s on one shared H100.", "rev-vdW-DF2 force constants of an adsorbate by finite differences in our DFT code, 2 runs (96 atoms): 624 to 656 s each on 16 vCPUs (AMD EPYC)."]}